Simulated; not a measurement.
{"material": "amorphous Nb₀.₆Hf₀.₄O₂.₃ on InGaAs₂", "family": "amorphous insulators on silicon, germanium and other cubic channels", "design": {"channel": "InGaAs2", "host": "Nb", "guest": "Hf", "share": 0.4, "nitrogen": 0}, "what": "one periodic stack of amorphous Nb₀.₆Hf₀.₄O₂.₃ and InGaAs₂(001), with two interfaces", "formula": "Ga24Hf16In24Nb24As40O104", "method": "A stack is periodic, with two abrupt interfaces on InGaAs₂(001), and has no native oxide, interlayer, hydrogen or fixed charge. Both of the channel's faces end in Ga and In. The insulator has just enough extra anions to take the electrons of the faces' cut bonds. The channel is an unstrained, ordered cell of eight atoms, and not a random alloy. The insulator was melted and quenched between the faces by the learned potential PET-MAD, with every mass set to 25 u, under restraints that keep the channel whole, its back bonds free of anions, the anions apart and the film unpolarised. Then r²SCAN relaxed it for up to about eight steps at one k-point, with the channel's inner planes held, and lined up the two sides by the potentials at their atoms. The insulator's edges are medians over 6 cells of the glass alone, which PET-MAD quenched and r²SCAN relaxed. They are from PBE0 with 1/ε∞ of exact exchange, in one snapshot of PET-MAD's zero-point and 300 K vibrations. The channel's edges are HSE06's at r²SCAN's lattice, with the valence edge raised as spin–orbit coupling raises r²SCAN's. The code is our DFT code, but for the channel's lattice and spin–orbit shift and the glass's ε∞, which are VASP's.", "check_against_measurements": {"summary": "This method failed its check, against internal photoemission from one group on 12 channels and photoemission from seven groups on silicon. Between channels, a change in the insulator's conduction edge over the channel's valence edge was 0.68 eV off (root mean square), where 0.5 was allowed and predicting no change gives 0.70. A change of insulator was 0.69 eV off for electrons, against 0.64, and 0.87 for holes, against 0.92. Without silica, both were about twice as far off as predicting no change. Against internal photoemission, the conduction edges of insulators other than silica lay 0.5 eV too low on silicon, on average, and 0.5 eV too high on germanium. Barriers for holes were 0.7 eV too high on average, and Al₂O₃'s and HfO₂'s on silicon 0.9 to 2.3 eV too high. Nine of the alloy channels weren't compared, SiGe among them. The channel's gap, which the barrier for electrons subtracts, is unchecked, as are the density, the permittivity and the bonds.", "properties": {}}, "caveats": ["The potential feels no long-range field, and it sets where the ions near the interface end up, and so the interface's dipole. Melting eight pairs again in r²SCAN moved their mean barriers by up to 0.7 eV, and the standard errors leave that out.", "A stack has a gap if r²SCAN gives it over 0.3 eV at its one k-point. The others are averaged in, and the mean is unsound if they are the majority.", "By our own rule, a cell is partly crystallised if its cations' strongest Bragg peak is over half a perfect crystal's. Glassy ones have 0.15 to 0.4 of it, and some lie between.", "The hybrid's gaps of these glasses can miss those of real films by about 2 eV either way. Silica's is 9.9 eV against a measured 8.9 (Afanas'ev and Stesmans, 2000)."], "this_stack": {"electron_barrier_ev": 0.996, "hole_barrier_ev": 3.693, "r2scan_gap_at_one_k_point_ev": 0.812}, "mean_of_all_stacks": {"electron_barrier_ev": 1.423, "hole_barrier_ev": 3.266, "percent_with_a_gap": 100.0}, "partly_crystallised": false, "strongest_bragg_peak_of_the_cations": 0.224, "mean_atom_of_the_channel_faces": {"bonds_to_insulator_anions": 2.25, "bonds_to_insulator_cations": 0.125, "bonds_along_the_face": 0.0, "share_with_under_four_bonds": 0.0}, "largest_force_left_ev_angstrom": 0.112, "quench_ps": 13.8, "structure_from_learned_potential": {"lattice_angstrom": [[11.782, 0.0, 0.0], [0.0, 11.782, 0.0], [0.0, 0.0, 34.602]], "sites_fractional": [["Ga", 0.9988, 0.0264, 0.4228], ["In", 0.2258, 0.2352, 0.4241], ["Ga", 0.9821, 0.4619, 0.4263], ["In", 0.2944, 0.8055, 0.4317], ["Ga", 0.5112, 0.993, 0.4211], ["In", 0.7305, 0.25, 0.4292], ["Ga", 0.5103, 0.5434, 0.4242], ["In", 0.7231, 0.7381, 0.4337], ["As", 0.1157, 0.3755, 0.3802], ["As", 0.3852, 0.1278, 0.3849], ["As", 0.1144, 0.8782, 0.39], ["As", 0.3793, 0.6483, 0.3831], ["As", 0.6025, 0.3806, 0.3868], ["As", 0.8715, 0.1355, 0.3801], ["As", 0.6219, 0.8648, 0.38], ["As", 0.8822, 0.6237, 0.3916], ["Ga", 0.998, 0.2504, 0.3393], ["In", 0.2479, 0.9999, 0.3424], ["Ga", 0.9983, 0.7459, 0.345], ["In", 0.254, 0.5069, 0.3414], ["Ga", 0.4974, 0.2518, 0.3416], ["In", 0.7495, 0.9979, 0.3397], ["Ga", 0.5016, 0.7528, 0.3387], ["In", 0.7511, 0.5011, 0.3442], ["As", 0.1151, 0.125, 0.2979], ["As", 0.385, 0.375, 0.2979], ["As", 0.1151, 0.625, 0.2979], ["As", 0.385, 0.875, 0.2979], ["As", 0.6151, 0.125, 0.2979], ["As", 0.885, 0.375, 0.2979], ["As", 0.6151, 0.625, 0.2979], ["As", 0.885, 0.875, 0.2979], ["Ga", 0.0, 0.0, 0.2554], ["In", 0.25, 0.25, 0.2554], ["Ga", 0.0, 0.5, 0.2554], ["In", 0.25, 0.75, 0.2554], ["Ga", 0.5, 0.0, 0.2554], ["In", 0.75, 0.25, 0.2554], ["Ga", 0.5, 0.5, 0.2554], ["In", 0.75, 0.75, 0.2554], ["As", 0.1151, 0.375, 0.2128], ["As", 0.385, 0.125, 0.2128], ["As", 0.1151, 0.875, 0.2128], ["As", 0.385, 0.625, 0.2128], ["As", 0.6151, 0.375, 0.2128], ["As", 0.885, 0.125, 0.2128], ["As", 0.6151, 0.875, 0.2128], ["As", 0.885, 0.625, 0.2128], ["Ga", 0.0, 0.25, 0.1702], ["In", 0.25, 0.0, 0.1702], ["Ga", 0.0, 0.75, 0.1702], ["In", 0.25, 0.5, 0.1702], ["Ga", 0.5, 0.25, 0.1702], ["In", 0.75, 0.0, 0.1702], ["Ga", 0.5, 0.75, 0.1702], ["In", 0.75, 0.5, 0.1702], ["As", 0.1151, 0.125, 0.1277], ["As", 0.385, 0.375, 0.1277], ["As", 0.1151, 0.625, 0.1277], ["As", 0.385, 0.875, 0.1277], ["As", 0.6151, 0.125, 0.1277], ["As", 0.885, 0.375, 0.1277], ["As", 0.6151, 0.625, 0.1277], ["As", 0.885, 0.875, 0.1277], ["Ga", 0.9981, 0.9991, 0.0851], ["In", 0.2514, 0.2471, 0.0876], ["Ga", 0.9914, 0.5031, 0.0872], ["In", 0.2552, 0.7504, 0.083], ["Ga", 0.4978, 0.0011, 0.0845], ["In", 0.7498, 0.2547, 0.0828], ["Ga", 0.5054, 0.4985, 0.0833], ["In", 0.7381, 0.7638, 0.0858], ["As", 0.1125, 0.3759, 0.05], ["As", 0.3711, 0.119, 0.0436], ["As", 0.1192, 0.8826, 0.0405], ["As", 0.3971, 0.6304, 0.0387], ["As", 0.6254, 0.3906, 0.0378], ["As", 0.8808, 0.1163, 0.0418], ["As", 0.6261, 0.8996, 0.0404], ["As", 0.865, 0.626, 0.0464], ["Ga", 0.024, 0.2297, 0.0097], ["In", 0.224, 0.0228, 0.9909], ["Ga", 0.0123, 0.7243, 0.0121], ["In", 0.2435, 0.4996, 0.0077], ["Ga", 0.4955, 0.2514, 0.008], ["In", 0.734, 0.0517, 0.9846], ["Ga", 0.5178, 0.7708, 0.9988], ["In", 0.7291, 0.5617, 0.9872], ["O", 0.6184, 0.5882, 0.8628], ["O", 0.9727, 0.2838, 0.9619], ["O", 0.8791, 0.9824, 0.9545], ["Nb", 0.9875, 0.5307, 0.5224], ["Nb", 0.1892, 0.9649, 0.5974], ["O", 0.0379, 0.6903, 0.5292], ["O", 0.4533, 0.3862, 0.5278], ["O", 0.1518, 0.3439, 0.6999], ["O", 0.3987, 0.5089, 0.4619], ["Nb", 0.5881, 0.2326, 0.713], ["O", 0.9475, 0.7165, 0.657], ["O", 0.2347, 0.7551, 0.4862], ["O", 0.9032, 0.3359, 0.4443], ["O", 0.0136, 0.4034, 0.9012], ["O", 0.9541, 0.7397, 0.9606], ["O", 0.9427, 0.8512, 0.8801], ["O", 0.2561, 0.8453, 0.8773], ["Nb", 0.8043, 0.1557, 0.8135], ["Nb", 0.9679, 0.8765, 0.933], ["O", 0.0106, 0.2312, 0.5309], ["Nb", 0.5073, 0.3578, 0.8056], ["Nb", 0.3235, 0.4412, 0.5007], ["O", 0.1905, 0.5432, 0.7657], ["O", 0.4053, 0.3489, 0.9765], ["O", 0.1813, 0.7704, 0.7603], ["O", 0.049, 0.4957, 0.4736], ["Hf", 0.7357, 0.0195, 0.486], ["O", 0.5015, 0.1569, 0.9019], ["O", 0.6637, 0.0393, 0.5411], ["Hf", 0.287, 0.6837, 0.8903], ["Nb", 0.9698, 0.9002, 0.8277], ["Nb", 0.6635, 0.4461, 0.8825], ["O", 0.4495, 0.4928, 0.826], ["O", 0.1149, 0.9319, 0.9375], ["O", 0.1049, 0.141, 0.8947], ["Nb", 0.8304, 0.3429, 0.9413], ["O", 0.4096, 0.919, 0.4503], ["O", 0.0715, 0.7498, 0.8209], ["O", 0.4489, 0.2447, 0.8324], ["O", 0.758, 0.2291, 0.9659], ["O", 0.5197, 0.0877, 0.7126], ["O", 0.111, 0.6162, 0.9925], ["O", 0.7603, 0.1255, 0.6121], ["Nb", 0.4931, 0.085, 0.8546], ["O", 0.403, 0.3508, 0.6175], ["Nb", 0.6052, 0.1152, 0.5832], ["O", 0.1726, 0.432, 0.9555], ["Nb", 0.1041, 0.7191, 0.6425], ["O", 0.453, 0.8495, 0.9572], ["O", 0.3512, 0.5526, 0.9238], ["O", 0.7958, 0.3253, 0.8884], ["O", 0.2507, 0.5629, 0.5298], ["Hf", 0.9493, 0.2058, 0.4798], ["O", 0.8838, 0.2925, 0.8192], ["O", 0.4204, 0.829, 0.8038], ["Hf", 0.5885, 0.7999, 0.9154], ["Nb", 0.4525, 0.9376, 0.7636], ["O", 0.7379, 0.8604, 0.4744], ["O", 0.262, 0.304, 0.5539], ["O", 0.3378, 0.0535, 0.8539], ["Nb", 0.4146, 0.0401, 0.6663], ["O", 0.6072, 0.2868, 0.7623], ["O", 0.8993, 0.5804, 0.8144], ["O", 0.8364, 0.8061, 0.8061], ["O", 0.6432, 0.6958, 0.8018], ["O", 0.2761, 0.3054, 0.9028], ["O", 0.623, 0.6083, 0.4494], ["O", 0.177, 0.3529, 0.6274], ["O", 0.316, 0.0377, 0.9386], ["Nb", 0.381, 0.3985, 0.9256], ["Nb", 0.4182, 0.2871, 0.5696], ["O", 0.4307, 0.6289, 0.7642], ["O", 0.7781, 0.1966, 0.4853], ["O", 0.7294, 0.7766, 0.8865], ["O", 0.9642, 0.2858, 0.6288], ["O", 0.0776, 0.4795, 0.8255], ["Hf", 0.9299, 0.4321, 0.8496], ["O", 0.9084, 0.4422, 0.6843], ["O", 0.0807, 0.9642, 0.71], ["Hf", 0.12, 0.2749, 0.9273], ["O", 0.8877, 0.0419, 0.8373], ["O", 0.2063, 0.7732, 0.6804], ["O", 0.0418, 0.4398, 0.5638], ["O", 0.1698, 0.6846, 0.5963], ["O", 0.5973, 0.2671, 0.5771], ["O", 0.2502, 0.3283, 0.4748], ["O", 0.8262, 0.1076, 0.7604], ["Hf", 0.1034, 0.2838, 0.5751], ["O", 0.6922, 0.4463, 0.9401], ["O", 0.4399, 0.1278, 0.5695], ["O", 0.6649, 0.1328, 0.8347], ["Hf", 0.239, 0.8358, 0.816], ["Nb", 0.8403, 0.1995, 0.6493], ["Hf", 0.0493, 0.546, 0.9424], ["Nb", 0.0583, 0.6075, 0.7935], ["O", 0.9091, 0.0975, 0.6817], ["O", 0.1386, 0.1104, 0.59], ["O", 0.3945, 0.3788, 0.7632], ["O", 0.6534, 0.3813, 0.8318], ["O", 0.9907, 0.9556, 0.7757], ["O", 0.2932, 0.6696, 0.8334], ["O", 0.8164, 0.5366, 0.878], ["O", 0.6275, 0.0734, 0.4459], ["O", 0.5256, 0.9483, 0.883], ["Nb", 0.1908, 0.716, 0.5343], ["O", 0.4977, 0.0506, 0.7938], ["O", 0.9087, 0.0332, 0.4691], ["O", 0.8897, 0.4944, 0.9627], ["O", 0.5863, 0.8657, 0.7464], ["O", 0.5166, 0.3916, 0.8978], ["O", 0.5417, 0.055, 0.6336], ["Nb", 0.2067, 0.8787, 0.7237], ["O", 0.0831, 0.8832, 0.6242], ["O", 0.2165, 0.8745, 0.5541], ["O", 0.3192, 0.9621, 0.6296], ["O", 0.0848, 0.1454, 0.4462], ["O", 0.8425, 0.5258, 0.52], ["Hf", 0.4918, 0.026, 0.9406], ["Hf", 0.8993, 0.6066, 0.6978], ["Nb", 0.3352, 0.518, 0.747], ["O", 0.2776, 0.9553, 0.7705], ["O", 0.4634, 0.7229, 0.8812], ["Hf", 0.4802, 0.6606, 0.8245], ["O", 0.3262, 0.1652, 0.67], ["O", 0.6211, 0.6918, 0.9647], ["O", 0.3696, 0.9282, 0.7071], ["O", 0.0939, 0.5581, 0.6633], ["Hf", 0.2118, 0.0126, 0.891], ["O", 0.1468, 0.1789, 0.9791], ["Hf", 0.7678, 0.6749, 0.8442], ["Nb", 0.0582, 0.403, 0.6639], ["O", 0.8266, 0.8864, 0.7236], ["O", 0.556, 0.1257, 0.9821], ["Hf", 0.3142, 0.3425, 0.6671], ["O", 0.1201, 0.9561, 0.8377], ["Hf", 0.7255, 0.7776, 0.7577], ["O", 0.6465, 0.9461, 0.9443], ["O", 0.4817, 0.3161, 0.6904], ["O", 0.3314, 0.4937, 0.6933], ["Nb", 0.9217, 0.0028, 0.73], ["O", 0.7554, 0.6568, 0.7207], ["O", 0.1276, 0.6432, 0.9052], ["O", 0.9874, 0.6255, 0.7445], ["O", 0.7246, 0.2537, 0.6822]]}, "structure_after_r2scan": {"lattice_angstrom": [[11.782, 0.0, 0.0], [0.0, 11.782, 0.0], [0.0, 0.0, 34.602]], "sites_fractional": [["Ga", 0.0004, 0.021, 0.4207], ["In", 0.2268, 0.2293, 0.4224], ["Ga", 0.9841, 0.4573, 0.4258], ["In", 0.2937, 0.7997, 0.4299], ["Ga", 0.5095, 0.9883, 0.4211], ["In", 0.7359, 0.246, 0.4289], ["Ga", 0.5136, 0.5375, 0.4225], ["In", 0.7244, 0.7308, 0.4314], ["As", 0.1163, 0.372, 0.3796], ["As", 0.3878, 0.126, 0.3844], ["As", 0.1144, 0.8731, 0.3887], ["As", 0.3805, 0.6437, 0.3824], ["As", 0.6053, 0.3753, 0.3865], ["As", 0.872, 0.132, 0.3793], ["As", 0.6198, 0.8612, 0.3798], ["As", 0.8862, 0.6204, 0.3912], ["Ga", 0.9974, 0.2492, 0.3389], ["In", 0.248, 0.999, 0.3423], ["Ga", 0.998, 0.7445, 0.3438], ["In", 0.2529, 0.5049, 0.3411], ["Ga", 0.498, 0.2503, 0.3409], ["In", 0.7466, 0.9951, 0.3396], ["Ga", 0.5001, 0.751, 0.3381], ["In", 0.7517, 0.5004, 0.3441], ["As", 0.1151, 0.125, 0.2979], ["As", 0.385, 0.375, 0.2979], ["As", 0.1151, 0.625, 0.2979], ["As", 0.385, 0.875, 0.2979], ["As", 0.6151, 0.125, 0.2979], ["As", 0.885, 0.375, 0.2979], ["As", 0.6151, 0.625, 0.2979], ["As", 0.885, 0.875, 0.2979], ["Ga", 0.0, 0.0, 0.2554], ["In", 0.25, 0.25, 0.2554], ["Ga", 0.0, 0.5, 0.2554], ["In", 0.25, 0.75, 0.2554], ["Ga", 0.5, 0.0, 0.2554], ["In", 0.75, 0.25, 0.2554], ["Ga", 0.5, 0.5, 0.2554], ["In", 0.75, 0.75, 0.2554], ["As", 0.1151, 0.375, 0.2128], ["As", 0.385, 0.125, 0.2128], ["As", 0.1151, 0.875, 0.2128], ["As", 0.385, 0.625, 0.2128], ["As", 0.6151, 0.375, 0.2128], ["As", 0.885, 0.125, 0.2128], ["As", 0.6151, 0.875, 0.2128], ["As", 0.885, 0.625, 0.2128], ["Ga", 0.0, 0.25, 0.1702], ["In", 0.25, 0.0, 0.1702], ["Ga", 0.0, 0.75, 0.1702], ["In", 0.25, 0.5, 0.1702], ["Ga", 0.5, 0.25, 0.1702], ["In", 0.75, 0.0, 0.1702], ["Ga", 0.5, 0.75, 0.1702], ["In", 0.75, 0.5, 0.1702], ["As", 0.1151, 0.125, 0.1277], ["As", 0.385, 0.375, 0.1277], ["As", 0.1151, 0.625, 0.1277], ["As", 0.385, 0.875, 0.1277], ["As", 0.6151, 0.125, 0.1277], ["As", 0.885, 0.375, 0.1277], ["As", 0.6151, 0.625, 0.1277], ["As", 0.885, 0.875, 0.1277], ["Ga", 0.0013, 0.9953, 0.0848], ["In", 0.2546, 0.2438, 0.0876], ["Ga", 0.995, 0.4997, 0.0868], ["In", 0.2577, 0.7472, 0.0826], ["Ga", 0.503, 0.9962, 0.0844], ["In", 0.7538, 0.2509, 0.083], ["Ga", 0.5076, 0.4966, 0.0833], ["In", 0.7439, 0.7585, 0.0852], ["As", 0.1165, 0.3719, 0.049], ["As", 0.3775, 0.1144, 0.0437], ["As", 0.1221, 0.8776, 0.0385], ["As", 0.4023, 0.6271, 0.0377], ["As", 0.6294, 0.3857, 0.0375], ["As", 0.8861, 0.1134, 0.0412], ["As", 0.631, 0.8941, 0.0393], ["As", 0.8705, 0.6199, 0.0449], ["Ga", 0.0344, 0.2228, 0.0092], ["In", 0.2382, 0.0167, 0.9907], ["Ga", 0.0207, 0.7144, 0.0104], ["In", 0.2537, 0.4903, 0.007], ["Ga", 0.5045, 0.2415, 0.0078], ["In", 0.745, 0.0393, 0.9847], ["Ga", 0.5263, 0.7617, 0.9972], ["In", 0.7366, 0.5464, 0.9868], ["O", 0.633, 0.5702, 0.859], ["O", 0.9832, 0.269, 0.9605], ["O", 0.8922, 0.9636, 0.9554], ["Nb", 0.9984, 0.5178, 0.523], ["Nb", 0.2047, 0.9506, 0.5971], ["O", 0.0464, 0.678, 0.5302], ["O", 0.4662, 0.3694, 0.5239], ["O", 0.1764, 0.3257, 0.698], ["O", 0.4035, 0.4975, 0.4602], ["Nb", 0.6081, 0.222, 0.7108], ["O", 0.9633, 0.6994, 0.6577], ["O", 0.2339, 0.7437, 0.4844], ["O", 0.9062, 0.3311, 0.4441], ["O", 0.0218, 0.3898, 0.9006], ["O", 0.9674, 0.7213, 0.9572], ["O", 0.9495, 0.8421, 0.8781], ["O", 0.2714, 0.8318, 0.8758], ["Nb", 0.8174, 0.1422, 0.8112], ["Nb", 0.9793, 0.8618, 0.9315], ["O", 0.0238, 0.2187, 0.5288], ["Nb", 0.5215, 0.3398, 0.8034], ["Nb", 0.3323, 0.4284, 0.4993], ["O", 0.2087, 0.5234, 0.7656], ["O", 0.4162, 0.3383, 0.975], ["O", 0.1966, 0.7543, 0.7592], ["O", 0.0533, 0.4899, 0.473], ["Hf", 0.7394, 0.0116, 0.4836], ["O", 0.5147, 0.1428, 0.8993], ["O", 0.6747, 0.0258, 0.5398], ["Hf", 0.3, 0.6707, 0.8891], ["Nb", 0.9848, 0.8834, 0.8261], ["Nb", 0.6754, 0.4295, 0.8811], ["O", 0.4615, 0.4764, 0.8222], ["O", 0.1255, 0.9174, 0.9341], ["O", 0.122, 0.1306, 0.8934], ["Nb", 0.844, 0.3305, 0.9397], ["O", 0.405, 0.9148, 0.4496], ["O", 0.0848, 0.7356, 0.8193], ["O", 0.4599, 0.2263, 0.8293], ["O", 0.7683, 0.2188, 0.9635], ["O", 0.5392, 0.0784, 0.7096], ["O", 0.1217, 0.6071, 0.9915], ["O", 0.7772, 0.117, 0.6104], ["Nb", 0.5077, 0.0684, 0.8525], ["O", 0.4217, 0.3444, 0.6142], ["Nb", 0.6189, 0.1021, 0.5816], ["O", 0.1818, 0.4224, 0.9546], ["Nb", 0.1188, 0.7046, 0.6424], ["O", 0.4635, 0.8389, 0.9546], ["O", 0.363, 0.5433, 0.9242], ["O", 0.8059, 0.3125, 0.8863], ["O", 0.2614, 0.5518, 0.5285], ["Hf", 0.9535, 0.1982, 0.4785], ["O", 0.8971, 0.2781, 0.8172], ["O", 0.4364, 0.8107, 0.8022], ["Hf", 0.6003, 0.7868, 0.9144], ["Nb", 0.4695, 0.9176, 0.7619], ["O", 0.7396, 0.8535, 0.4721], ["O", 0.2771, 0.2894, 0.5526], ["O", 0.3517, 0.0356, 0.8516], ["Nb", 0.434, 0.0258, 0.6648], ["O", 0.6253, 0.2726, 0.7606], ["O", 0.9156, 0.5632, 0.8121], ["O", 0.8521, 0.7889, 0.8036], ["O", 0.6575, 0.6815, 0.7994], ["O", 0.287, 0.2981, 0.9013], ["O", 0.6243, 0.6028, 0.4485], ["O", 0.1976, 0.3415, 0.6251], ["O", 0.3284, 0.0277, 0.9372], ["Nb", 0.3918, 0.389, 0.9248], ["Nb", 0.434, 0.275, 0.5668], ["O", 0.446, 0.6137, 0.7614], ["O", 0.7824, 0.1897, 0.485], ["O", 0.7391, 0.7594, 0.8844], ["O", 0.988, 0.2675, 0.6261], ["O", 0.0938, 0.4639, 0.8259], ["Hf", 0.9427, 0.417, 0.8483], ["O", 0.9286, 0.4155, 0.6828], ["O", 0.0988, 0.9482, 0.7086], ["Hf", 0.1325, 0.2643, 0.9268], ["O", 0.9032, 0.0288, 0.8335], ["O", 0.2244, 0.7546, 0.6801], ["O", 0.057, 0.4245, 0.5632], ["O", 0.1798, 0.669, 0.5961], ["O", 0.6122, 0.2541, 0.5749], ["O", 0.2543, 0.3189, 0.474], ["O", 0.8429, 0.0938, 0.7582], ["Hf", 0.1161, 0.268, 0.5732], ["O", 0.7039, 0.4354, 0.9375], ["O", 0.4541, 0.1148, 0.5687], ["O", 0.6786, 0.1143, 0.8323], ["Hf", 0.255, 0.8213, 0.815], ["Nb", 0.8594, 0.1878, 0.6473], ["Hf", 0.0585, 0.5379, 0.9419], ["Nb", 0.0768, 0.5891, 0.793], ["O", 0.9247, 0.0823, 0.6792], ["O", 0.1537, 0.0951, 0.5888], ["O", 0.4136, 0.3606, 0.7587], ["O", 0.6643, 0.3625, 0.83], ["O", 0.0045, 0.9397, 0.7736], ["O", 0.3062, 0.6545, 0.8321], ["O", 0.83, 0.5224, 0.8759], ["O", 0.6273, 0.0679, 0.4455], ["O", 0.5396, 0.9331, 0.881], ["Nb", 0.2001, 0.7035, 0.5329], ["O", 0.514, 0.0321, 0.7913], ["O", 0.9113, 0.0261, 0.467], ["O", 0.9, 0.4799, 0.9623], ["O", 0.603, 0.8469, 0.7443], ["O", 0.5257, 0.3819, 0.8956], ["O", 0.5595, 0.037, 0.6317], ["Nb", 0.2237, 0.8625, 0.7225], ["O", 0.0997, 0.8683, 0.6244], ["O", 0.2303, 0.8588, 0.5543], ["O", 0.3349, 0.9482, 0.6292], ["O", 0.0869, 0.1389, 0.444], ["O", 0.8534, 0.5103, 0.5231], ["Hf", 0.5052, 0.016, 0.9393], ["Hf", 0.9211, 0.5814, 0.6967], ["Nb", 0.3524, 0.5009, 0.745], ["O", 0.2943, 0.9377, 0.7692], ["O", 0.4782, 0.7054, 0.879], ["Hf", 0.4949, 0.6439, 0.8227], ["O", 0.3496, 0.154, 0.6667], ["O", 0.6302, 0.6812, 0.9635], ["O", 0.3875, 0.9151, 0.7061], ["O", 0.108, 0.5404, 0.6631], ["Hf", 0.226, 0.0004, 0.8899], ["O", 0.1585, 0.1713, 0.9784], ["Hf", 0.7809, 0.6593, 0.8424], ["Nb", 0.0804, 0.3837, 0.6625], ["O", 0.841, 0.873, 0.722], ["O", 0.5641, 0.1166, 0.9808], ["Hf", 0.3367, 0.3314, 0.6641], ["O", 0.1335, 0.9409, 0.836], ["Hf", 0.7434, 0.7588, 0.7555], ["O", 0.6592, 0.9356, 0.9426], ["O", 0.505, 0.3066, 0.6869], ["O", 0.3495, 0.4819, 0.6911], ["Nb", 0.9372, 0.9886, 0.7282], ["O", 0.7792, 0.6358, 0.7201], ["O", 0.1407, 0.6287, 0.9033], ["O", 0.0087, 0.601, 0.7432], ["O", 0.7442, 0.2421, 0.6804]]}, "definitions": "The barrier for holes is the channel's valence edge less the insulator's, and that for electrons is the insulator's conduction edge less the channel's. By our own rule, the glass's valence edge passes over one filled level for every 20 anions, which in oxides usually puts it 0.2 to 0.7 eV under the highest, and with nitrogen can put it further. Its conduction edge passes over up to as many empty levels that are spread over fewer than ten atoms.", "run_times": ["r²SCAN and HSE06 on the channel's crystal in our DFT code (8 atoms): 279 s on 16 vCPUs (AMD EPYC).", "melt, quench and vibrations of the glass with PET-MAD, 6 runs (99 atoms): 2,102 to 2,988 s each on 4 vCPUs (AMD EPYC).", "r²SCAN relaxation of the glass in our DFT code, 6 runs (99 atoms): 211 to 707 s each on 16 vCPUs (AMD EPYC, Intel Xeon).", "levels of the glass in our DFT code, once with HSE06 and twice with dielectric-dependent PBE0, 6 runs (99 atoms): 361 to 695 s each on 16 vCPUs (AMD EPYC, Intel Xeon).", "melt and quench of the insulator on the channel with PET-MAD, 10 runs (232 atoms): 869 to 1,632 s each on 16 vCPUs (AMD EPYC).", "r²SCAN relaxation of the stack in our DFT code, 10 runs (232 atoms): 339 to 952 s each on 16 vCPUs (AMD EPYC, Intel Xeon)."]}